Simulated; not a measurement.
{"formula": "Y3Au3Bi4", "space_group": "I-43d", "property": "point defect", "of": {"defect": "Te on Bi's site"}, "method": {"name": "r²SCAN+rVV10 supercell at one k-point, searched from several starting structures in PBEsol, corrected for its size, and set against HSE06's band edges", "program": "VASP 6.6.1, with our DFT code for the band edges and the permittivity, and pydefect 0.10.1 for the correction"}, "notes": ["Charges from +1 to −1 were calculated, in a supercell of 60 atoms whose images lie 10.1 Å apart. There, at one mean-value k-point, away from Γ, VASP relaxed ten defect structures with PBEsol, and then, with r²SCAN+rVV10, the best at each charge that the defect held. A relaxation stops, often at its first step in the second functional, once it is predicted to gain under 4 meV more in the first or 8 meV in the second, and that gain is counted. One that runs out of steps may have up to 50 meV left. The size correction (after Kumagai and Oba) uses a static permittivity of 38.", "Only the nearest neighbours are listed, so longer bonds may be left out.", "The remaining notes are on the crystal's structure and ground state.", "Without spin–orbit coupling, the gap in r²SCAN+rVV10 of a compound of Pb, Bi or Po can be far wider than the real one, as it is in PbTe and Bi₂Te₃.", "With spin–orbit coupling a gap in r²SCAN+rVV10 is usually too narrow, so it needn't be nearer the real one than the gap without."], "caution": "Some of these results are doubtful; see the notes after them.", "structure": {"cell": {"a": 10.061}, "sites": [["Y", "12a", 0.375, 0, 0.25], ["Au", "12b", 0.875, 0, 0.25], ["Bi", "16c", 0.0904, 0.0904, 0.0904]], "relaxed_in": "r²SCAN+rVV10", "starting_structure": "a calculated one from the Alexandria database"}, "values": {"host_band_gap_eV": 0.74, "stable_charges": [1, 0], "transition_levels": [{"charges": "+1/0", "above_valence_band_eV": 0.74, "below_conduction_band_eV": 0.0, "kind": "shallow donor"}], "formation_energy_with_fermi_level_at_valence_band_top_eV": {"+1": 0.36, "0": 1.1}, "formation_energy_with_fermi_level_in_mid_gap_eV": 0.73, "growth_for_these_energies": {"favours_the_defect": "most", "chemical_potentials_from_elements_at_0_K_eV": {"Te": -1.29, "Bi": 0.0}, "in_equilibrium_with": ["solid YAu₃ from the Materials Project", "solid YBiTe from Alexandria"]}}, "ground_state": {"method": "r²SCAN+rVV10", "program": "our DFT code", "energy_above_hull_meV_per_atom": 0, "magnetic_order": "none"}, "notes_on_the_results": {"notes": ["Aligned by the mean electrostatic potential, HSE06's valence-band top lies 0.11 eV below r²SCAN+rVV10's, and its conduction-band bottom 0.07 eV above r²SCAN+rVV10's, whose gap is 0.57 eV with the supercell's settings. These values leave out spin–orbit coupling, which narrows the ground state's gap by 0.18 eV. Unless it is said below, a deep level stays put while those edges move, so its depth changes by that edge's shift.", "The level (+1/0) is shallow: no deeper state of its electron was found by a search that began in PBEsol, and a hydrogen-like model with a calculated band mass of 0.19 free-electron masses binds it by under 0.01 eV.", "At a charge of +1, it has 3 Au at 2.81 to 2.84 Å and 6 Y at 3.42 to 3.56 Å, where Bi had 3 Au at 2.85 Å and 6 Y at 3.41 to 3.56 Å.", "At a charge of −1 the extra electrons spread widely from each of the search's usual starting structures that settled in PBEsol, whose conduction band lies too low. So four distorted starting structures were relaxed again at a k-point where that band lies 0.18 eV higher. None gave a settled structure with those electrons localised in the gap. A DX centre isn't ruled out.", "The remaining notes are on the crystal's structure and ground state.", "The ground state's band edges weren't searched for again with spin–orbit coupling, so its gap with that may be too wide."], "on_the_method": {"known_error": "Twenty donors' levels were 0.15 eV from measured ones on average, but the seven deeper than 0.1 eV were 0.4 off and the worst 1.4; formation energies were 0.5 eV off for Schottky and Frenkel pairs, nearly all in halides, and a like calculation of neutral oxygen vacancies was 0.8 eV off."}}, "run_times": {"this_property": ["Our DFT code, r²SCAN single point, 2 runs (20 atoms): 17 s (3×3×3 k-mesh) and 31 s (5×5×5 k-mesh) on 4 vCPUs (AMD EPYC).", "Our DFT code, r²SCAN single point with band energies, 3 runs (20 atoms, 4×4×4 k-mesh): from 13 s (bands at 20 k-points) to 18 s (bands at 19 k-points) on 16 vCPUs (AMD EPYC), summing to 47 s.", "Our DFT code, r²SCAN single point with band energies (20 atoms, 32 k-points, bands at 4 k-points): 23 s on 4 vCPUs (AMD EPYC).", "Our DFT code, HSE06 single point with band energies (20 atoms, 3×3×3 k-mesh, bands at 3 k-points): 2.8 min on 16 vCPUs (AMD EPYC).", "Our DFT code, r²SCAN DFPT Γ-point phonons, permittivity and Born charges with their ground state (20 atoms, 5×5×5 k-mesh, further k-points of its own for the field's response): 4.3 min on 16 vCPUs (AMD EPYC).", "pydefect, finite-size charge corrections, 9 runs: 2 to 3 s each on 4 vCPUs (AMD EPYC), summing to 24 s.", "Its runs, timed or not, include those on the perfect crystal, and any on an element, but not those behind its hull of competing phases."]}}